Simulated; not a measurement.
{"title": "First ligand exchange, on hydroxylated bixbyite Y₂O₃(111), with 3.1 bridging OH per nm²: Ti(NMe₂)₄ binds at O–H and loses NMe₂ as HNMe₂", "sort": "first ligand exchange", "process": "Steps of this sort occur in a precursor's half-cycle of atomic layer deposition. These molecules and this surface are one of many combinations that were calculated for comparison, and need not be a working process.", "equation": "O–H* + Ti(NMe₂)₄ → O–Ti(NMe₂)₃* + HNMe₂", "notation": "A star marks what is bound to the surface. NMe₂ is dimethylamido.", "surface": "hydroxylated bixbyite Y₂O₃(111), with 3.1 bridging OH per nm²", "molecules": ["Ti(NMe₂)₄, tetrakis(dimethylamido)titanium (TDMAT)", "HNMe₂, dimethylamine"], "series": [{"series": "on several surfaces: Ti(NMe₂)₄ binds at X–H and loses NMe₂ as HNMe₂", "what_changes": "the surface", "here": "hydroxylated bixbyite Y₂O₃(111), with 3.1 bridging OH per nm²"}, {"series": "on hydroxylated bixbyite Y₂O₃(111), with 3.1 bridging OH per nm²: M(NMe₂)₄ binds at O–H and loses NMe₂ as HNMe₂", "what_changes": "the central atom M", "here": "Ti"}, {"series": "on hydroxylated bixbyite Y₂O₃(111), with 3.1 bridging OH per nm²: TiL₄ binds at O–H and loses L as HL", "what_changes": "the ligand L", "here": "NMe₂"}], "method": {"slab": "The slab was cut from the bulk crystal, with 3 trilayers, of which the lowest is held. Water was split on it, at places that were sought with the learned potential PET-MAD and ranked in r²SCAN+rVV10. Its back has the same ending, which is held too. The cell has r²SCAN+rVV10's own lattice constants. For this record DFT relaxed all but the 49 held atoms of the slab's 138 (Y₄₈H₁₂O₇₈), in a periodic cell of 14.97 by 14.97 Å at 120° (1.94 nm²) that is 30 Å high.", "dft": "Plane-wave PAW DFT in our DFT code, with a cutoff of 540 eV (around which the plane waves fade out), the Γ point alone, Gaussian smearing of 0.01 eV and a dipole correction. Each gas is one molecule in a box, at the same cutoff. Structures were converged on r²SCAN+rVV10's own forces, to 0.03 eV/Å unless a doubt says otherwise, by our optimiser, in which a learned potential only chooses the next point. Each energy is then a single point with a search for lower electronic states, magnetic ones included. The values in HSE06-D3(BJ), rev-vdW-DF2, RPBE and ωB97M-V are such single points on r²SCAN+rVV10's structures, and not those methods' own minima or saddles. RPBE has no dispersion term, so can put a state that dispersion binds, as it does a large adsorbed molecule, far too high.", "search": "Paths were searched with the potential PET-MAD (PET-MAD-S 1.6, learned from r²SCAN without spin), with D3(BJ) added. From 16 choices of reacting atoms it relaxed 288 poses with the bonds half made, tried to climb from 34 of them to saddles, and drove the bonds from 20 other starts, and found 44 paths, repeats included. The choices were of these sorts: at an OH bonded to three Y, with that group's own hydrogen; at an OH bonded to three Y, with the proton of a neighbour, an OH bonded to three Y; at an O atom bonded to four Y, with the proton of a neighbour, an OH bonded to three Y; at an OH bonded to three Y, with that group's own hydrogen, from a start that also touches an O atom bonded to four Y; at an OH bonded to three Y, with that group's own hydrogen, from a start that also touches an OH bonded to three Y; at an OH bonded to three Y, with that group's own hydrogen, from a start that also touches an O atom bonded to three Y. A second learned potential made 192 further searches for saddles and relaxed 200 poses of the adsorbed gas. The path that is given began as the second potential's proposal. 6 of the lowest paths were then tried in DFT. The record gives one that runs downhill from the gas if there is one, and otherwise the lowest, preferring those without side reactions. Each saddle has a negative curvature in DFT, and was followed down on both sides. A lower path, or another reaction altogether, may exist. Any barrier between the gas and the path's start wasn't searched for in DFT.", "zero_point_terms": "They are harmonic, from the vibrations of 21 atoms at and around the reacting bonds, with all the others held. Each is for r²SCAN+rVV10's own states, and needn't suit a method whose value is between others. None is given for a value whose free molecule isn't wholly among those atoms.", "warnings": "The optimiser's points go through the program's interface for dynamics, which can warn of a trajectory's energy whenever the search jumps to an unrelated structure. A real change of electronic state at a given structure shows against its single point, and is then listed as a doubt."}, "known_errors": ["This sort of step missed our check against measurements. Against 4 measured apparent activation energies, of silanes with silica's OH and of water with Al–CH₃, with zero-point terms added, r²SCAN+rVV10 was off by 0.27 eV on average (31% of their mean size), and too low in 2. On the same structures the error was 0.26 eV (30%) in HSE06-D3(BJ), 0.28 eV (33%) in rev-vdW-DF2, 0.48 eV (56%) in RPBE. Of 5 differences over 0.3 eV between those cases, r²SCAN+rVV10 had the right sign in 3, and was off by 0.45 eV (55%) on average. One reference was measured in supercritical CO₂, and one is our slope through two measured rates. No barrier of a metal precursor, or on a nitride, was checked. As a rough test of energies, one molecule's ligand exchanges in r²SCAN+rVV10 released this share of a whole cycle's measured heat, which includes the film's condensation: 72% for Al₂O₃.", "In 97 random steps of this kind, searched with one potential, a second search with twice the tries found a path more than 0.1 eV lower, or one with no barrier, in 16, where barriers averaged 0.9 eV. Three slower ones hadn't ended, and neither search can find a mechanism that wasn't among its routes.", "On our structures, mostly of non-metals, VASP's single points repeated 133 of r²SCAN+rVV10's barriers to 0.008 eV on average (1% of their mean size), and 159 reaction energies to 0.012 eV (1%). A finer k-mesh moved such values by under 0.01 eV on average (under 1%), and by 0.17 eV at most.", "Energies are electronic ones, extrapolated to no smearing, with no zero-point, thermal or entropy terms and no spin–orbit coupling. They hold for this slab and coverage, and the slab's size wasn't varied for this case."], "doubts": ["Some of these results are doubtful; see the notes after them."], "reacting_bonds": {"site_and_mechanism": "at an OH bonded to three Y, with that group's own hydrogen", "bonds_to_form": ["H138–N141", "Ti139–O132"], "bonds_to_break": ["O132–H138"], "bonds_free_to_break_or_stay": ["Ti139–N141"]}, "outcome": "One saddle was found on the path.", "values": [{"quantity": "barrier", "definition": "The energy of the saddle less that of the adsorbed complex. The path itself starts 0.78 eV above the latter, and no barrier between those two was calculated.", "eV": null}, {"quantity": "saddle's energy from the gas", "definition": "The energy of the saddle less that of the reactants apart. It's negative where the saddle lies below the gas's level.", "eV": null}, {"quantity": "reverse barrier", "definition": "The energy of the saddle less that of the path's end.", "eV": null}, {"quantity": "largest rise", "definition": "Each method's own largest rise from one state to a later one, between the reactants and the products, among the states that it calculated. In r²SCAN+rVV10 it's from the adsorbed complex to the saddle.", "eV": null}, {"quantity": "adsorption energy", "definition": "The energy of the adsorbed complex less that of the reactants apart. It's negative where the gas binds. The value includes a change of the surface's own, in which O130–H136 parted. Only places near the reacting sites were searched.", "eV": {"r²SCAN+rVV10": -2.27, "HSE06-D3(BJ)": -2.49, "rev-vdW-DF2": -1.75, "RPBE": 0.75, "ωB97M-V": -2.35}, "agreement": "The slab's 4 methods with dispersion agree on the sign, and span 0.74 eV, or 33% of r²SCAN+rVV10's value. RPBE, without dispersion, has the opposite sign to r²SCAN+rVV10."}, {"quantity": "reaction energy", "definition": "The energy of the products apart less that of the reactants apart. It's negative where the step releases energy. The surface after was relaxed from this path's end, and may not be in its lowest form.", "eV": {"r²SCAN+rVV10": -1.79, "HSE06-D3(BJ)": -2.1, "rev-vdW-DF2": -1.47, "RPBE": -0.14, "ωB97M-V": -1.9}, "agreement": "The slab's 4 methods with dispersion agree on the sign, and span 0.63 eV, or 35% of r²SCAN+rVV10's value. RPBE, without dispersion, has the same sign as r²SCAN+rVV10."}, {"quantity": "reaction energy before anything leaves", "definition": "The energy of the path's end less that of the reactants apart.", "eV": {"r²SCAN+rVV10": -2.43, "HSE06-D3(BJ)": -2.78, "rev-vdW-DF2": -2.01, "RPBE": 0.05, "ωB97M-V": -2.56}, "agreement": "The slab's 4 methods with dispersion agree on the sign, and span 0.77 eV, or 32% of r²SCAN+rVV10's value. RPBE, without dispersion, has the opposite sign to r²SCAN+rVV10."}, {"quantity": "desorption energy of what leaves", "definition": "The energy of the products apart less that of the path's end. It includes the surface's relaxation afterwards, and no barrier to it was searched for.", "eV": {"r²SCAN+rVV10": 0.65, "HSE06-D3(BJ)": 0.68, "rev-vdW-DF2": 0.54, "RPBE": -0.19, "ωB97M-V": 0.66}, "agreement": "The slab's 4 methods with dispersion agree on the sign, and span 0.14 eV, or 22% of r²SCAN+rVV10's value. RPBE, without dispersion, has the opposite sign to r²SCAN+rVV10.", "zero_point_term_to_add_eV": {"r²SCAN+rVV10": -0.03}}], "notes": ["A separate search over sites and conformers found no product of this equation alone that lies more than 0.05 eV below this path's.", "No rate is given, since the barrier or the vibrations that were calculated don't support one."], "states": {"about": "All of these are r²SCAN+rVV10's, unless a key names another method. An atom's number is its place in the cell, and a bonded neighbour is any atom within about 1.3 times the sum of the covalent radii, which at a saddle can be a mere contact. Energies count from the surface before the step, with any arriving gas far away. An imaginary wavenumber is from DFT's curvature along a direction that the optimiser's model gave, so its size is a lower limit. Stiff vibrations are the harmonic ones above 1300 cm⁻¹, of the atoms around the reacting bonds alone. A slab's gap and edges are those of the whole thin slab at its k-points, surface states and underside included, so they aren't the material's own. Where a molecule has no bound empty level, its LUMO is a state of its box. The dipole is the whole cell's, and is positive where its positive end is on top.", "in_order": [{"state": "the surface before the step", "is": "a minimum", "lengths_Å": {"O132–H138": 0.96}, "stiff_vibrations_per_cm": [3837, 3837], "bonded_neighbours_Å": {"O132": "H138 0.96, Y116 2.41, Y111 2.50, Y102 2.79", "H138": "O132 0.96"}, "bader_charges_e": {"O132": -1.35, "H138": 0.54}, "gap_eV": {"r²SCAN+rVV10": 3.87, "HSE06-D3(BJ)": 4.67}, "band_edges_from_the_vacuum_eV": {"r²SCAN+rVV10": {"highest_filled": -5.13, "lowest_empty": -1.26}, "HSE06-D3(BJ)": {"highest_filled": -5.8, "lowest_empty": -1.14}}, "dipole_e_Å": 0.03}, {"state": "the arriving gas", "is": "a molecule of TiC₈H₂₄N₄", "lengths_Å": {"Ti139–N141": 1.91}, "bonded_neighbours_Å": {"Ti139": "N150 1.91, N159 1.91, N168 1.91, N141 1.91", "N141": "C142 1.44, C140 1.45, Ti139 1.91"}, "bader_charges_e": {"Ti139": 2.07, "N141": -1.22}, "homo_lumo_gap_eV": {"r²SCAN+rVV10": 3.46, "HSE06-D3(BJ)": 4.55}}, {"state": "the adsorbed complex", "is": "a minimum off the path, the lowest that was found with the gas whole, which may lie at another site", "energy_eV": -2.27, "lengths_Å": {"Ti139–N141": 2.24, "Ti139–O130": 1.82, "N141–Y104": 2.51}, "bonded_neighbours_Å": {"Y104": "O100 2.18, O94 2.28, O101 2.32, O80 2.39, O130 2.52, O122 2.56, N141 2.51", "O130": "Ti139 1.82, Y109 2.40, Y117 2.44, Y104 2.52", "Ti139": "O130 1.82, N168 1.92, N150 1.97, N159 2.16, N141 2.24", "N141": "C142 1.45, C140 1.46, Ti139 2.24, Y104 2.51"}, "bader_charges_e": {"Y104": 2.23, "O130": -1.29, "Ti139": 2.14, "N141": -1.21, "sum over the atoms from the gas": -0.31}, "gap_eV": {"r²SCAN+rVV10": 2.77, "HSE06-D3(BJ)": 3.47}, "dipole_e_Å": -0.18, "other_bonds_since_the_reactants": "Y104–N141, Y117–N159, O122–H136 and O130–Ti139 formed, and O130–H136 parted"}, {"state": "the path's start", "is": "a minimum", "energy_eV": -1.49, "lengths_Å": {"H138–N141": 2.38, "Ti139–O132": 2.09, "O132–H138": 0.97, "Ti139–N141": 1.96}, "other_bonds_since_the_reactants": "Y102–N168 and Y111–N159 formed, and Y111–O132 parted"}, {"state": "the saddle", "is": "a saddle", "energy_eV": -1.14, "lengths_Å": {"H138–N141": 1.33, "Ti139–O132": 1.97, "O132–H138": 1.17, "Ti139–N141": 2.17}, "angles_deg": {"O132–H138–N141": 142, "Ti139–N141–H138": 67, "H138–O132–Ti139": 77, "N141–Ti139–O132": 70}, "imaginary_wavenumber_per_cm": 989, "bonded_neighbours_Å": {"O132": "H138 1.17, Ti139 1.97, Y116 2.35, Y102 2.64", "H138": "O132 1.17, N141 1.33, Ti139 2.05", "Ti139": "N168 1.96, N150 1.96, N159 2.00, N141 2.17, O132 1.97, H138 2.05", "N141": "H138 1.33, C142 1.45, C140 1.45, Ti139 2.17"}, "bader_charges_e": {"O132": -1.33, "H138": 0.55, "Ti139": 2.12, "N141": -1.21}, "gap_eV": {"r²SCAN+rVV10": 2.99, "HSE06-D3(BJ)": 4.07}, "dipole_e_Å": 0.15, "other_bonds_since_the_reactants": "Y102–N168 and Y111–N159 formed, and Y111–O132 parted"}, {"state": "the path's end", "is": "a minimum", "energy_eV": -2.43, "lengths_Å": {"H138–N141": 1.02, "Ti139–O132": 1.71, "O132–H138": 4.57, "Ti139–N141": 5.11}, "bonded_neighbours_Å": {"O132": "Ti139 1.71, Y116 2.29", "H138": "N141 1.02", "Ti139": "O132 1.71, N150 1.90, N159 2.00, N168 2.02", "N141": "H138 1.02, C142 1.45, C140 1.45"}, "bader_charges_e": {"O132": -1.17, "H138": 0.39, "Ti139": 2.09, "N141": -1.06}, "gap_eV": {"r²SCAN+rVV10": 3.02, "HSE06-D3(BJ)": 4.26}, "dipole_e_Å": 0.02, "other_bonds_since_the_reactants": "Y102–N168 and Y111–N159 formed, and Y111–O132 parted"}, {"state": "the surface after the step", "is": "a minimum", "lengths_Å": {"Ti139–O132": 1.71}, "stiff_vibrations_per_cm": [3830], "bonded_neighbours_Å": {"O132": "Ti139 1.71, Y116 2.30", "Ti139": "O132 1.71, N150 1.90, N159 1.99, N168 2.03"}, "bader_charges_e": {"O132": -1.17, "Ti139": 2.09}, "gap_eV": {"r²SCAN+rVV10": 3.37, "HSE06-D3(BJ)": 4.54}, "band_edges_from_the_vacuum_eV": {"r²SCAN+rVV10": {"highest_filled": -5.03, "lowest_empty": -1.66}, "HSE06-D3(BJ)": {"highest_filled": -5.65, "lowest_empty": -1.11}}, "dipole_e_Å": 0.13, "other_bonds_since_the_reactants": "Y102–N168 and Y111–N159 formed, and Y102–O132 and Y111–O132 parted"}, {"state": "the leaving gas", "is": "a molecule of C₂H₇N", "lengths_Å": {"H138–N141": 1.01}, "bonded_neighbours_Å": {"H138": "N141 1.01", "N141": "H138 1.01, C140 1.45, C142 1.45"}, "bader_charges_e": {"H138": 0.34, "N141": -1.03}, "homo_lumo_gap_eV": {"r²SCAN+rVV10": 5.15, "HSE06-D3(BJ)": 5.61}}]}, "structures": {"about": "Positions in Å of the reacting groups and the atoms that hold them, with the vacuum along +z. The slab is periodic in its plane, so two bonded atoms may be printed a cell apart. The minima and saddles are r²SCAN+rVV10's.", "the path's start": "Y102 -1.97 10.01 14.25; Y111 -3.73 6.43 14.45; Y116 -5.82 9.78 14.52; O132 -3.97 9.54 16.03; H138 -3.94 10.47 16.29; Ti139 -2.96 8.71 17.65; C140 -5.20 10.56 18.59; N141 -3.82 10.16 18.65; C142 -3.18 10.79 19.79; H143 -5.75 10.28 19.50; H144 -5.31 11.66 18.50; H145 -5.72 10.09 17.74; H146 -3.18 11.89 19.67; H147 -2.15 10.46 19.90; H148 -3.71 10.57 20.73; C149 -3.14 7.58 20.30; N150 -2.18 7.96 19.28; C151 -0.85 7.84 19.82; H152 -3.03 8.21 21.19; H153 -4.16 7.68 19.94; H154 -2.99 6.53 20.62; H155 -0.74 8.43 20.75; H156 -0.10 8.20 19.12; H157 -0.60 6.80 20.08; C158 -5.36 7.10 17.35; N159 -3.92 7.00 17.07; C160 -3.45 5.72 17.60; H161 -5.82 7.96 16.86; H162 -5.57 7.18 18.43; H163 -5.87 6.19 17.00; H164 -3.90 4.88 17.04; H165 -2.37 5.63 17.49; H166 -3.71 5.59 18.65; C167 -0.24 8.17 16.58; N168 -1.21 9.21 16.85; C169 -0.58 10.43 17.33; H170 -0.72 7.18 16.59; H171 0.26 8.32 15.61; H172 0.57 8.14 17.32; H173 -1.32 11.21 17.47; H174 -0.05 10.26 18.29; H175 0.16 10.79 16.61", "the saddle": "Y102 -2.00 10.01 14.25; Y111 -3.73 6.43 14.44; Y116 -5.79 9.79 14.53; O132 -3.95 9.52 15.96; H138 -4.13 10.31 16.80; Ti139 -3.06 8.72 17.51; C140 -5.61 10.34 18.50; N141 -4.22 10.45 18.13; C142 -3.52 11.39 18.98; H143 -5.75 9.94 19.52; H144 -6.10 11.32 18.49; H145 -6.16 9.69 17.81; H146 -3.95 12.40 18.89; H147 -2.47 11.46 18.71; H148 -3.58 11.10 20.04; C149 -3.67 8.14 20.36; N150 -2.62 8.35 19.39; C151 -1.36 8.49 20.08; H152 -3.74 8.97 21.09; H153 -4.65 8.04 19.89; H154 -3.50 7.22 20.95; H155 -1.37 9.35 20.77; H156 -0.54 8.63 19.39; H157 -1.14 7.60 20.69; C158 -5.33 6.99 17.32; N159 -3.88 6.94 17.09; C160 -3.35 5.75 17.74; H161 -5.80 7.78 16.74; H162 -5.58 7.15 18.38; H163 -5.78 6.03 17.03; H164 -3.75 4.84 17.27; H165 -2.26 5.70 17.65; H166 -3.60 5.73 18.81; C167 -0.35 7.89 16.79; N168 -1.24 9.04 16.87; C169 -0.51 10.25 17.20; H170 -0.93 6.97 16.61; H171 0.39 8.01 15.99; H172 0.23 7.73 17.71; H173 -1.16 11.13 17.09; H174 -0.08 10.24 18.21; H175 0.32 10.41 16.49", "the path's end": "Y102 -1.91 10.04 14.20; Y111 -3.76 6.39 14.42; Y116 -5.83 9.80 14.56; O132 -4.37 9.69 16.32; H138 -1.97 13.57 16.59; Ti139 -3.29 8.77 17.27; C140 -3.28 13.20 18.06; N141 -2.01 13.71 17.59; C142 -1.85 15.13 17.89; H143 -3.32 13.23 19.15; H144 -4.14 13.78 17.67; H145 -3.39 12.16 17.75; H146 -2.71 15.74 17.53; H147 -0.94 15.49 17.42; H148 -1.78 15.28 18.97; C149 -4.48 10.09 19.74; N150 -3.50 9.24 19.10; C151 -2.58 8.64 20.03; H152 -4.00 10.91 20.29; H153 -5.16 10.51 19.00; H154 -5.08 9.52 20.47; H155 -1.99 9.40 20.57; H156 -1.86 7.99 19.51; H157 -3.09 8.02 20.78; C158 -5.39 6.89 17.39; N159 -3.97 6.91 17.02; C160 -3.31 5.81 17.73; H161 -5.94 7.68 16.87; H162 -5.53 7.07 18.47; H163 -5.83 5.92 17.14; H164 -3.68 4.84 17.36; H165 -2.23 5.80 17.54; H166 -3.49 5.86 18.81; C167 -0.54 8.03 16.74; N168 -1.40 9.20 16.67; C169 -0.75 10.34 17.32; H170 -1.09 7.13 16.44; H171 0.35 8.13 16.09; H172 -0.14 7.86 17.76; H173 -1.37 11.23 17.28; H174 -0.50 10.13 18.37; H175 0.20 10.58 16.80"}, "notes_on_the_results": {"doubts": ["The path's start lies 0.78 eV above the adsorbed complex. No path up to it was converged, so a higher saddle may lie there. Or a much easier way may start from that complex.", "By the adsorbed complex, O130–H136 parted too. The equation doesn't show that, and the energies include it."]}, "run_times": ["search for the step's paths with the learned potential PET-MAD and D3(BJ) (175 atoms): 9,597 s on 16 vCPUs (AMD EPYC).", "first guesses at the step's saddles with the learned potential PET-MAD and D3(BJ) (175 atoms): 991 s on 16 vCPUs (AMD EPYC).", "searches for saddles and their ends with a learned potential, and not DFT, 3 runs (175 atoms): 38 to 272 s each on one shared H100.", "turning groups about their bonds, with no energies: 6 s on 4 vCPUs (AMD EPYC).", "relaxations with a learned potential, and not DFT, 2 runs (165 to 175 atoms): 33 to 70 s each on one shared H100.", "checks of the proposed structures with the learned potential PET-MAD and D3(BJ), 2 runs (175 atoms): 84 to 531 s each on 8 vCPUs (AMD EPYC, Intel Xeon).", "r²SCAN+rVV10 relaxation in our DFT code, with the learned potential PET-MAD choosing the steps, 8 runs (138 to 175 atoms): 57 to 463 s each on 16 vCPUs (AMD EPYC, Intel Xeon).", "r²SCAN+rVV10 single point in our DFT code, with a search for lower electronic states, 11 runs (138 to 175 atoms): 129 to 433 s each on 16 vCPUs (AMD EPYC, AMD EPYC 9755, Intel Xeon, Intel Xeon 6975P-C).", "r²SCAN+rVV10 relaxation of a molecule in our DFT code, with the learned potential PET-MAD choosing the steps (37 atoms): 52 s on 16 vCPUs (AMD EPYC).", "r²SCAN+rVV10 single point of a molecule in our DFT code, with a search for lower electronic states (37 atoms): 44 s on 16 vCPUs (AMD EPYC).", "r²SCAN+rVV10 search for saddles and their ends in our DFT code, with the learned potential PET-MAD choosing the steps (175 atoms): 3,962 s on 16 vCPUs (AMD EPYC).", "search for the lowest product with the learned potential PET-MAD and D3(BJ) (175 atoms): 767 s on 16 vCPUs (AMD EPYC).", "r²SCAN+rVV10 relaxation of a molecule in our DFT code, with the learned potential PET-MAD choosing the steps, 2 runs (10 atoms): 25 to 26 s each on 8 vCPUs (AMD EPYC).", "r²SCAN+rVV10 single point of a molecule in our DFT code, with a search for lower electronic states, 2 runs (10 atoms): 27 to 30 s each on 8 vCPUs (AMD EPYC, AMD EPYC 9755).", "rev-vdW-DF2 single point of a molecule in our DFT code, with a search for lower electronic states (37 atoms): 24 s on 16 vCPUs (AMD EPYC).", "RPBE single point of a molecule in our DFT code, with a search for lower electronic states (37 atoms): 13 s on 16 vCPUs (AMD EPYC).", "HSE06-D3(BJ) single point of a molecule in our DFT code, with a search for lower electronic states (37 atoms): 13 s on one H200.", "ωB97M-V single point of a molecule in our DFT code, with a search for lower electronic states (37 atoms): 21 s on one H200.", "rev-vdW-DF2 single point of a molecule in our DFT code, with a search for lower electronic states (10 atoms): 12 s on 8 vCPUs (AMD EPYC).", "RPBE single point of a molecule in our DFT code, with a search for lower electronic states (10 atoms): 9 s on 8 vCPUs (AMD EPYC).", "HSE06-D3(BJ) single point of a molecule in our DFT code, with a search for lower electronic states (10 atoms): 18 s on 8 vCPUs (AMD EPYC).", "ωB97M-V single point of a molecule in our DFT code, with a search for lower electronic states (10 atoms): 59 s on 8 vCPUs (AMD EPYC).", "rev-vdW-DF2 single point in our DFT code, with a search for lower electronic states (138 atoms): 109 s on 16 vCPUs (AMD EPYC).", "RPBE single point in our DFT code, with a search for lower electronic states (138 atoms): 71 s on 16 vCPUs (Intel Xeon).", "HSE06-D3(BJ) single point in our DFT code, with a search for lower electronic states (138 atoms): 640 s on 16 vCPUs (Intel Xeon).", "a run of our DFT code that needed more memory (138 atoms): 2,280 s on 16 vCPUs (Intel Xeon).", "ωB97M-V single point in our DFT code, with a search for lower electronic states (138 atoms): 3,072 s on 32 vCPUs (AMD EPYC 9755).", "rev-vdW-DF2 single points on 4 structures in our DFT code, with a search for lower electronic states (175 atoms): 399 s on 16 vCPUs (AMD EPYC).", "RPBE single points on 4 structures in our DFT code, with a search for lower electronic states (175 atoms): 347 s on 16 vCPUs (AMD EPYC).", "HSE06-D3(BJ) single points on 4 structures in our DFT code, with a search for lower electronic states (175 atoms): 101 s on one H100.", "ωB97M-V single points on 4 structures in our DFT code, with a search for lower electronic states (175 atoms): 334 s on one H100.", "r²SCAN+rVV10 force constants by finite differences in our DFT code, 6 runs (37 to 175 atoms): 469 to 2,006 s each on 16 vCPUs (AMD EPYC).", "r²SCAN+rVV10 force constants by finite differences in our DFT code (10 atoms): 160 s on 8 vCPUs (AMD EPYC)."]}